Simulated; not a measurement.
{"material": "amorphous Si₆₂B₃₈ oxynitride with 62% N", "nominal_atomic_percent": {"B": 15.96, "N": 35.97, "O": 22.04, "Si": 26.03}, "how_its_cells_were_made": "The learned potential PET-MAD-S 1.6 cooled 6 melts of about 100 atoms (starting temperature 3900 to 4400 K) at 110 to 120 K/ps, with its pressure corrected to DFT's, to 45% of their starting temperature, and then to 300 K in a few ps. VASP, in r²SCAN+rVV10 without spin, then relaxed each glass's atoms and volume at 0 K. Springs kept the hot anions from pairing. So fast a quench leaves more disorder than a real glass has, and the composition may really crystallise or unmix.", "caution": "Some of these results are doubtful; see the notes after them.", "cell": "Number 1 of 6. One cell's values scatter about the glass's.", "atoms_in_the_cell": {"B": 16, "N": 36, "O": 22, "Si": 26}, "structure": {"method": "A learned potential's quench, last relaxed in r²SCAN+rVV10 by our DFT code.", "cubic_cell_side_angstrom": 10.602, "positions_angstrom": {"B": [[5.67, 7.92, 7.78], [4.36, 4.71, 8.8], [7.48, 6.37, 4.1], [9.81, 1.52, 4.61], [1.18, 4.47, 0.08], [3.29, 1.72, 4.32], [9.93, 5.35, 0.75], [3.28, 0.2, 10.01], [0.92, 10.45, 0.06], [7.72, 2.8, 4.69], [6.43, 5.88, 9.88], [2.6, 9.88, 3.96], [9.39, 0.58, 0.66], [7.46, 9.68, 7.65], [3.39, 7.34, 6.96], [10.02, 10.09, 3.19]], "N": [[5.2, 2.34, 7.22], [2.02, 10.12, 9.85], [5.69, 9.33, 1.1], [9.63, 4.23, 7.79], [4.43, 4.47, 5.44], [8.48, 1.71, 0.67], [4.43, 2.2, 3.73], [10.42, 2.45, 5.55], [3.78, 0.57, 0.73], [2.61, 0.66, 3.57], [0.14, 6.36, 3.44], [9.46, 6.69, 1.01], [6.59, 0.59, 2.36], [1.36, 4.27, 9.43], [0.79, 10.4, 7.41], [10.25, 0.15, 4.52], [4.76, 6.99, 7.07], [8.41, 7.29, 4.73], [7.4, 3.22, 8.94], [6.51, 6.77, 0.44], [2.54, 8.33, 7.64], [10.3, 8.72, 3.16], [8.63, 2.04, 3.86], [0.15, 8.2, 5.87], [9.4, 0.17, 2.09], [6.77, 8.49, 7.01], [0.64, 4.83, 1.31], [5.23, 5.21, 9.59], [2.95, 9.07, 2.77], [3.77, 0.27, 8.61], [7.61, 5.76, 2.78], [6.23, 6.54, 4.85], [6.7, 0.19, 7.93], [10.19, 0.04, 10.15], [2.74, 2.29, 5.65], [7.82, 2.81, 6.13]], "O": [[2.2, 9.6, 5.23], [2.68, 6.15, 2.68], [8.83, 9.61, 7.91], [1.35, 4.28, 6.62], [3.83, 7.5, 0.65], [0.54, 6.41, 7.92], [9.27, 4.5, 10.5], [6.87, 3.63, 1.07], [9.48, 1.57, 7.98], [7.6, 5.86, 9.12], [5.05, 4.68, 2.69], [6.73, 3.55, 3.94], [2.52, 6.62, 6.13], [6.45, 9.19, 4.21], [5.95, 1.45, 10.37], [1.48, 3.99, 3.92], [1.23, 0.18, 1.35], [6.4, 4.82, 7.01], [5.4, 8.25, 9.11], [3.55, 4.17, 7.93], [1.31, 7.72, 1.16], [7.79, 8.39, 2.19]], "Si": [[9.39, 2.76, 6.89], [4.88, 3.71, 4.0], [5.25, 0.83, 7.99], [2.29, 9.9, 8.19], [6.67, 3.25, 7.34], [5.49, 0.43, 0.99], [3.88, 3.25, 6.54], [7.21, 2.5, 10.47], [7.83, 6.93, 1.49], [6.63, 9.46, 2.58], [10.06, 7.57, 4.45], [5.42, 5.73, 6.07], [8.16, 1.29, 2.36], [8.52, 4.54, 9.05], [2.78, 7.59, 1.89], [0.65, 4.78, 8.0], [9.95, 0.09, 8.4], [1.26, 7.4, 6.88], [10.59, 7.47, 2.05], [1.3, 5.27, 2.93], [0.65, 9.87, 5.74], [6.95, 8.06, 5.34], [6.62, 4.45, 2.42], [5.31, 7.97, 0.14], [2.72, 0.06, 1.98], [1.33, 3.24, 5.38]]}}, "density": {"method": "The volume that VASP's r²SCAN+rVV10 gave after the learned potential's quench.", "known_error": "It was 4% from the measured density (root mean square) in 45 oxide glasses and dense films.", "g_per_cm3": 2.45}, "thermal_conductivity": {"method": "Calculated by the harmonic theory of Allen and Feldman, in r²SCAN+rVV10 without spin, by our plane-wave PAW DFT code. That relaxed the cell's atoms again at its volume, to 0.003 eV/Å, and found its force constants by perturbation theory, at 500 eV and Γ. They were interpolated to 4×4×4 wavevectors, with the long-ranged forces of the Born charges. A mode's diffusivity sums its couplings to the others by the heat flux, and we gave that sum's delta function a Gaussian's standard deviation of 2 meV, which is four spacings of the lower half of the modes. The modes have Bose–Einstein statistics, and the structure is frozen at every temperature. Anharmonicity, the long free paths of sound waves, any electrons' heat and a film's interfaces are left out.", "known_error": "It usually reads low, and it failed its check on films. For about 55 bulk oxide glasses at room temperature, it gave a median 0.8 of the measured value, and 0.65 to 1.1 for eight in ten. About a quarter of those were measured as diffusivities, which we multiplied by our own heat capacities. For 19 oxide and nitride films the median was 0.8 too, but that range was 0.5 to 1.6, and it predicted the changes between one laboratory's films no better than assuming none. In–Zn and In–Ga–Zn oxides read 0.45 to 0.75, and no oxide of Hf or Zr could be checked. Other temperatures are nearly unchecked, and the cold values can be much lower still, as Si₃N₄'s was at 100 K.", "at_300_k_w_per_m_k": 1.05, "along_x_y_and_z_at_300_k_w_per_m_k": [1.01, 0.905, 1.23], "by_temperature_w_per_m_k": {"100 K": 0.411, "150 K": 0.636, "200 K": 0.81, "250 K": 0.944, "300 K": 1.05, "400 K": 1.19, "500 K": 1.29, "600 K": 1.35}}, "dielectric_response": {"method": "Perturbation theory in r²SCAN+rVV10 by our DFT code, on a shifted 2×2×2 mesh, with the ions' part from the harmonic modes at Γ. One soft mode can dominate that part in a cell.", "known_error": "These weren't themselves checked against measurements. In 356 oxide cells both constants were a median 2% above those of a method in VASP, whose static constant erred by about 25% against measured oxides. That one was 1.6 to 1.8 times too high for five of nine films with much La or Zr, and only 0.4 to 0.6 of the four highest measured constants, those of Nb₂O₅, SrTa₂O₆, LaLuO₃ and a bismuth borate.", "electronic_dielectric_constant": 3.11, "static_dielectric_constant": 5.57, "mean_born_charges_e": {"B": 2.02, "N": -2.12, "O": -1.85, "Si": 3.25}}, "notes_on_the_results": {"caution": ["In this cell, as last relaxed in r²SCAN+rVV10 by our DFT code, boron has only two neighbours within 2 Å at 2 of 16 sites. The learned potential's fast quench often leaves such atoms, which a real glass needn't have. In r²SCAN+rVV10, cells with them typically have a harmonic mode at 1,800 to 2,100 cm⁻¹, which cells without them lack."]}, "run_times": ["r²SCAN+rVV10 relaxation, perturbation theory with a field and Allen–Feldman sums in our DFT code (100 atoms): 295 s on 16 vCPUs (AMD EPYC)."]}